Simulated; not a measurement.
{"formula": "KGaSnSe4", "space_group": "I222", "property": "the band gap in LAK, TASK, mTASK or HLE17, semilocal stand-ins for a hybrid", "method": {"name": "a meta-GGA made for gaps, starting from the crystal as relaxed in r²SCAN+rVV10", "program": "VASP 6.6.1", "settings": {"functional": "HLE17"}, "run_in": "HLE17", "in_general": "Each meta-GGA is self-consistent on the ground state's structure and magnetic order, without spin–orbit coupling. In our tests against measured gaps, mean errors for s–p semiconductors and wide-gap insulators were: TASK +0.1 and −0.5 eV, mTASK +0.4 and +0.5, LAK −0.2 and −2.4, HLE17 −0.3 and −1.7, and r²SCAN −0.6 and −2.5. All were low for oxides with empty d shells, and TASK averaged −0.7 in oxides and fluorides. VASP gives the levels, and our own scripts find the band edges. Any check in GPAW calls Libxc through a wrapper of our own for LAK and HLE17, and makes some of its PAW files afresh.", "caveats": ["HLE17's authors scaled its exchange and correlation empirically, partly to match semiconductors' measured band gaps, and this crystal may have been among those used.", "The real crystal is tetragonal, of the TlSe type, with Ga and Sn mixed on one site and half its K sites empty. This is an ordered model of it, in I222."]}, "structure": {"cell": {"a": 6.434, "b": 8.118, "c": 8.126}, "sites": [["K", "2a", 0, 0, 0], ["Ga", "2c", 0, 0, 0.5], ["Sn", "2d", 0, 0.5, 0], ["Se", "8k", 0.2368, 0.1676, 0.662]], "relaxed_in": "r²SCAN+rVV10", "starting_structure": "a guess, made by ordering the partly filled sites of an entry of the Crystallography Open Database"}, "values": {"band_gap_in_HLE17_in_eV": 1.94, "excess_of_the_least_direct_gap_over_the_band_gap_in_HLE17_in_eV": 0}, "notes_on_the_results": {"notes": ["Band gap in HLE17, by VASP, on the structure that r²SCAN+rVV10 gave: 1.94 eV, direct, at the zone-boundary point k = (0, 0, 1). Here k is in the reciprocal axes of the conventional cell.", "Band gap in r²SCAN+rVV10 itself, by our DFT code in the ground state: 1.98 eV, direct, at the zone-boundary point k = (0, 0, 1)."]}, "run_times": {"this_calculation": ["VASP, HLE17 ground state and band-edge search (7 atoms, 45 k-points): 3.8 min on 16 vCPUs (AMD EPYC)."]}}